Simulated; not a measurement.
{"formula": "Ba2PtZn3Ga4", "space_group": "P-4m2", "property": "Bader charges", "method": {"name": "r²SCAN, with Bader's analysis of the density", "program": "our DFT code", "known_error": "In our tests on over 100 crystals, our DFT code's and VASP's mean charges of an element differed by 0.01 e in the median, and by about 0.3 e at most, in perchlorates, where our DFT code's match a calculation with all the electrons."}, "notes": ["Sites are numbered by element in the order of the structure's list, and are given only where an element's atoms differ by 0.05 e or more.", "A Bader charge is not an oxidation state: in a salt it's usually smaller, and in an alloy it also counts how the atoms share the space.", "Our own script averages the atoms' charges, and gives any maximum of the density on a bond between two like atoms of a non-metal or metalloid to those atoms.", "Electrons between the atoms, as in an electride, count as an atom's unless the density has a maximum there.", "The values leave out spin–orbit coupling."], "structure": {"cell": {"a": 4.511, "c": 10.706}, "sites": [["Ba", "2g", 0, 0.5, 0.2463], ["Pt", "1a", 0, 0, 0], ["Zn", "1b", 0.5, 0.5, 0], ["Zn", "2g", 0, 0.5, 0.6292], ["Ga", "1c", 0.5, 0.5, 0.5], ["Ga", "1d", 0, 0, 0.5], ["Ga", "2g", 0, 0.5, 0.8863]], "relaxed_in": "r²SCAN", "starting_structure": "a calculated one from the Alexandria database"}, "values": {"mean_charges_e": {"Ba": 1.24, "Pt": -1.14, "Zn": -0.23, "Ga": -0.17}, "charges_of_unlike_sites_e": {"Zn1": -0.06, "Zn2": -0.31, "Ga1": -0.28, "Ga2": -0.29, "Ga3": -0.05}, "mean_basin_volumes_Å3": {"Ba": 25.8, "Pt": 25.8, "Zn": 19.3, "Ga": 20.7}}, "ground_state": {"method": "r²SCAN", "program": "our DFT code", "energy_above_hull_meV_per_atom": 59, "magnetic_order": "none"}, "run_times": {"this_property": ["Our DFT code, r²SCAN single point with Bader charges (10 atoms, 384 k-points): 45 s on 4 vCPUs (AMD EPYC)."]}}